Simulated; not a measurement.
{"formula": "K3AgGe4", "space_group": "Pmmn", "property": "band gap", "method": {"name": "HSE06, without phonons or spin–orbit coupling, but for the values that name the coupling", "program": "dft", "known_error": "In our tests on 80 compounds of Cu or Ag, HSE06 missed the measured gap by 0.35 eV on average, and was usually too narrow."}, "notes": ["HSE06's band edges were sought on its k-mesh, at points where the ground state's bands lie at or near their edges, and where its own levels pointed to a narrower gap. So a place that symmetry doesn't fix is usually taken from those bands, and is only rough.", "Coordinates of k are in the reciprocal axes of the conventional cell."], "values": {"band_gap_eV": 1.3, "gap_type": "indirect", "valence_top_at": "zone-boundary point k = (0.5, 0.5, 0.5)", "conduction_bottom_at": "zone-boundary point k = (0.5, 0.5, 0)", "least_direct_gap_eV": 1.73, "least_direct_gap_at": "near k = (0, 0, 0.04)", "band_gap_with_spin_orbit_eV": 1.3}, "structure": {"origin_choice": 2, "cell": {"a": 6.686, "b": 11.836, "c": 6.186}, "sites": [["K", "2a", 0.25, 0.25, 0.077], ["K", "4e", 0.25, 0.0146, 0.6661], ["Ag", "2b", 0.25, 0.75, 0.8104], ["Ge", "4e", 0.25, 0.6343, 0.1749], ["Ge", "4f", 0.5471, 0.25, 0.5592]], "relaxed_in": "r²SCAN", "starting_structure": "a calculated one from the Alexandria database"}, "ground_state": {"method": "r²SCAN", "program": "dft", "energy_above_hull_meV_per_atom": 0, "band_gap_eV": 1.08, "magnetic_order": "none"}, "notes_on_the_results": {"notes": ["Spin–orbit coupling doesn't change the gap in r²SCAN on this structure, and so is taken not to change HSE06's."]}, "run_times": {"this_property": ["HSE06 single point with band energies (16 atoms, 32 k-points, bands at 4 k-points): 40 s on 32 vCPUs (Intel Xeon).", "r²SCAN+SOC single point with band energies (16 atoms, 18 k-points, with a search for the band edges over many further k-points): 31 s on 16 vCPUs (Intel Xeon).", "Together these used 30 vCPU-minutes.", "Of these, the runs added for a study of the band edges with spin–orbit coupling (methods run: r²SCAN+SOC) used 8.3 vCPU-minutes.", "A calculation may also rest on runs that weren't added for it."]}}